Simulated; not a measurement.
{"formula": "Cu5Au6Ga", "space_group": "Immm", "property": "electric field gradients and quadrupole couplings", "method": {"name": "r²SCAN", "program": "dft", "known_error": "These runs use's own PAW data, which differ from the ground state's."}, "notes": ["The gradients are for atoms at rest. Vzz is the tensor's principal value of largest size. A coupling is the size of eQVzz/h, for the isotope's tabulated quadrupole moment Q (Stone, IAEA, INDC(NDS)-0833, 2021). A site's number counts its element's sites in the structure's order.", "Spin–orbit coupling is left out, which can move the gradients at and beside Au. In our tests it moved some heavy elements' by next to nothing, and Bi's in Bi₂Se₃ by over half."], "caution": "Some of these results are doubtful; see the notes after them.", "values": {"sites": {"Cu1": {"Vzz_1e21_V_per_m2": 0.42, "asymmetry": 0.74, "isotope": "63Cu", "quadrupole_coupling_size_MHz": 2.24, "highest_NQR_line_MHz": 1.22}, "Cu2": {"Vzz_1e21_V_per_m2": -1.02, "asymmetry": 0.23, "isotope": "63Cu", "quadrupole_coupling_size_MHz": 5.44, "highest_NQR_line_MHz": 2.75}, "Cu3": {"Vzz_1e21_V_per_m2": -0.26, "asymmetry": 0.1, "isotope": "63Cu", "quadrupole_coupling_size_MHz": 1.36, "highest_NQR_line_MHz": 0.68}, "Au1": {"Vzz_1e21_V_per_m2": 6.78, "asymmetry": 0.96, "Vzz_axis": "along b", "isotope": "197Au", "quadrupole_coupling_size_MHz": 89.7, "highest_NQR_line_MHz": 51.3}, "Au2": {"Vzz_1e21_V_per_m2": 5.87, "asymmetry": 0.5, "Vzz_axis": "at 36° to its shortest bond (to Cu)", "isotope": "197Au", "quadrupole_coupling_size_MHz": 77.6, "highest_NQR_line_MHz": 40.4}, "Ga": {"Vzz_1e21_V_per_m2": null}}}, "structure": {"cell": {"a": 4.166, "b": 6.821, "c": 12.503}, "sites": [["Cu", "2a", 0, 0, 0], ["Cu", "4i", 0, 0, 0.3311], ["Cu", "4j", 0.5, 0, 0.1674], ["Au", "4h", 0, 0.253, 0.5], ["Au", "8l", 0, 0.2488, 0.1673], ["Ga", "2d", 0.5, 0, 0.5]], "relaxed_in": "r²SCAN", "starting_structure": "a calculated one from the Alexandria database"}, "ground_state": {"method": "r²SCAN", "program": "dft", "energy_above_hull_meV_per_atom": 16, "magnetic_order": "none"}, "notes_on_the_results": {"notes": ["In 10²¹ V/m², Vzz comes out as +0.22 (asymmetry 0.27) at Ga. That isn't given as a value, since it changes much with the k-points.", "By Löwdin's projections in the DFT code, Au1's d orbitals hold 9.72 electrons, and dxy + dx²−y² − (dxz + dyz)/2 − dz² is 0.00, with z along the axis of Vzz; Au2's d orbitals hold 9.74 electrons, and dxy + dx²−y² − (dxz + dyz)/2 − dz² is +0.01, with z along the axis of Vzz. These counts move charge from anions to cations, so they compare only between sites with like neighbours, and to about 0.03 electron. A positive imbalance makes Vzz more positive, but uneven p orbitals, which aren't counted, often outweigh it.", "The gradient at Au1 and Au2 is less sure than the known error says. Those of linear gold(I) were 11 to 38% too small, and those of square-planar gold(III) up to 1.9 mm/s off, most of all where the measured one is near zero.", "At Cu1, Cu2 and Cu3, a coarser mesh of k-points may change the gradient by up to a quarter, or by 0.04 × 10²¹ V/m² where it is small.", "Where the asymmetry is near 1, Vzz's sign and axis say little."]}, "run_times": {"this_property": ["r²SCAN single point with electric field gradients (12 atoms, 1,080 k-points): 90 s on 4 vCPUs (Intel Xeon).", "r²SCAN single point with electric field gradients on a coarser k-mesh as a check (12 atoms, 480 k-points): 51 s on 4 vCPUs (Intel Xeon).", "r²SCAN single point (12 atoms, 480 k-points): 77 s on 4 vCPUs (Intel Xeon).", "Together these used 15 vCPU-minutes."]}}